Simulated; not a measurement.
{"property": "XPS core-level shifts at a defect", "host": "wurtzite GaN", "formula": "GaN", "space_group": "P6_3mc", "defect": "Mo on a site of Ga", "symbol": "Mo_Ga(+3)", "charge": 3, "series": ["Core-level shifts of the host's atoms around a guest on a site of Ga in wurtzite GaN"], "method": "Every value is calculated by DFT, and not measured, in the plane-wave PAW program VASP 6.6.1. The cell has 156 sites, on a lattice from r²SCAN in our DFT code, with one mean-value k-point, a cutoff of 410 eV, a finer grid for the density than usual and the PAW files Ga_d_GW, Mo_sv and N. The start is the lowest state of this charge in an earlier search of many sites, shapes and spins, in r²SCAN and HSE06. Its relaxation is in the meta-GGA r²SCAN, as a closed shell. That state's bonds, charges and core levels are used to choose at most three atoms, within 5.5 Å of the defect. On that structure, r²SCAN, the screened hybrid HSE06 and the GGA PBEsol give each one's binding energy as the difference of two total energies (ΔSCF), without and with a whole core hole. Its electron leaves the cell, the valence electrons relax, and the atoms and the other core electrons are held. The hole has no spin, and there is no spin–orbit coupling. Such an energy holds a constant of the PAW file, so only its shift is given, from a reference in the same supercell. Our own code aligns each cell with the perfect one by its far atoms' core levels, and takes out the potential of a charged defect's images, as Kumagai and Oba's point charges (Phys. Rev. B 89, 195205) in the crystal's calculated static permittivity. Bader charges are from critic2, with the smooth valence density summed in the whole density's basins, so they can differ from all-electron ones. The warm-ups start from neutral atoms' density, which in a charged cell draws a harmless warning from VASP's mixer (BRMIX).", "definitions": "A positive shift is to a higher binding energy. It's that between two peaks of one sample, with one Fermi level, in the limit of few defects. A defect that moves the Fermi level also moves all the peaks together, which isn't counted. A charged defect's own potential is counted, with no screening by free carriers or by a nearby defect of the other sign. The initial-state part is from the Kohn–Sham core level in the ground state, and the screening part is the rest, which is negative where the electrons screen the hole better than at the reference. The final state is the one that an SCF with a closed shell reached, and there are no satellites, widths or intensities. Few atoms lie beside a dilute defect, so a shift doesn't show that its peak could be seen. A small v is a vacancy.", "lab_check": "This method missed its lab check, whose mark was a mean miss of 25%. On 36 shifts of a host's atom with one or two known bonds changed, r²SCAN's mean miss was 0.63 eV, or 56% of the measured shifts' mean size (59% in HSE06 and 52% in PBEsol). Of the 34 that were measured at 0.3 eV or more, it gave 33 the right sign and 1 almost no shift, but it gave the smaller shift of Si–H in silicon the wrong sign. All are lines of O, C, Si, Ge or As, so no metal's line was checked, and none was measured at a lone defect in a bulk crystal. They are of the same bond at a surface, at an interface or in a film, where its strain, screening and charge differ. Our shift was too large in 13 of the 14 where our defect was charged (mostly O–H), and too small in 15 of the 22 where it was neutral. On 6 shifts between two forms of a guest, mostly in heavily doped or implanted samples, r²SCAN's mean miss was 2.55 eV (89%), with every sign right. Most of that miss is from two shifts in SiO₂ between forms of opposite charge, which it made about 2.5 times too large.", "known_error": "In our tests in r²SCAN, a cell about twice as large moved 35 shifts at 16 charged defects by a mean 0.02 eV (1.5% of their mean size) and at most 0.08, and 12 shifts at 6 neutral ones by a mean 0.04 eV (6%) and at most 0.15, at a deep defect in silicon. A cutoff of 600 eV with harder PAW files for the light elements moved 20 shifts by a mean 0.01 eV (0.7%). Like atoms' core levels in the perfect cells differ by up to 0.04 eV, and mostly by under 0.01, so a shift of under 0.1 eV means little. Searching 47 defects again, with three times the random moves, found a state that was over 0.1 eV lower at 5 of their 154 stable charges (3%), all in oxides.", "notes": ["Mo's own line isn't given, as this defect is the reference for Mo's other forms in this crystal."], "lines": [{"line": "N 1s", "atom": "N2", "which": "the N whose bonds the defect changes most, or one of several such, which is on or near a site of its own, 1.9 Å from the nearest part of the defect", "neighbours_in_r²SCAN": "1 Mo at 1.87 Å and 3 Ga at 2.08 Å", "Bader_charge_in_r²SCAN_e": -1.44, "against": "the line of N in the perfect crystal", "note": "With the hole the far atoms feel only part of the charge that they do of a hole in the perfect crystal (60% in r²SCAN, 63% in HSE06 and 60% in PBEsol). So some charge may have fallen towards that hole, or another final state may lie close by, and this shift is less sure.", "shift_eV": {"r²SCAN": 2.04, "HSE06": 2.15, "PBEsol": 1.93}, "agreement_between_methods": "The three methods agree on the sign. They span 0.22 eV, or 11% of their mean size.", "parts_in_r²SCAN_eV": {"initial_state": 2.38, "screening": -0.34}, "alignment_and_images_included_in_r²SCAN_eV": 1.02, "reference_sites_in_r²SCAN": [{"neighbours": "4 Ga at 1.95 Å", "Bader_charge_e": -1.61}]}, {"line": "Ga 2p", "atom": "Ga16", "which": "of the Ga at and around the defect, the one with the largest initial-state shift, which is on or near a site of its own, 3.3 Å from the nearest part of the defect", "neighbours_in_r²SCAN": "4 N at 1.91 to 2.08 Å", "Bader_charge_in_r²SCAN_e": 1.62, "against": "the line of Ga in the perfect crystal", "shift_eV": {"r²SCAN": 1.37, "HSE06": 1.42, "PBEsol": 1.33}, "agreement_between_methods": "The three methods agree on the sign. They span 0.09 eV, or 7% of their mean size.", "parts_in_r²SCAN_eV": {"initial_state": 1.42, "screening": -0.05}, "alignment_and_images_included_in_r²SCAN_eV": 0.98, "reference_sites_in_r²SCAN": [{"neighbours": "4 N at 1.95 Å", "Bader_charge_e": 1.61}]}], "structure_in_r²SCAN": {"shape": "One Mo lies on a 4-fold site of Ga, with 4 N at 1.87 to 1.88 Å.", "largest_force_eV_per_Å": 0.03, "triplet_above_the_closed_shell_at_this_structure_and_k_point_eV": 1.79, "nearest_and_most_shifted_atoms": {"columns": "atom, x, y and z (Å from the defect's middle), Bader charge (e), and initial-state shift (eV; Ga 2p and N 1s) from its own site in the perfect crystal, or for one of the defect's own atoms from its reference", "rows": ["Mo1 0.000 0.000 0.000 +2.22 –", "N2 0.000 0.000 1.870 -1.44 +2.38", "N3 1.542 -0.889 -0.588 -1.45 +2.28", "N4 -0.001 1.780 -0.589 -1.45 +2.28", "N5 -1.543 -0.889 -0.588 -1.45 +2.28", "N6 0.000 0.000 -3.195 -1.61 +1.26", "Ga7 0.000 1.858 -2.668 +1.62 +1.38", "Ga8 1.608 -0.929 -2.670 +1.62 +1.38", "Ga9 -1.609 -0.928 -2.672 +1.62 +1.39", "Ga10 3.269 0.043 0.053 +1.62 +1.38", "Ga11 1.670 2.810 0.052 +1.62 +1.38", "Ga12 -1.601 -2.851 0.054 +1.62 +1.39", "Ga13 1.600 -2.851 0.054 +1.62 +1.38", "Ga14 -1.670 2.813 0.053 +1.62 +1.39", "Ga15 -3.270 0.042 0.054 +1.62 +1.38", "Ga16 1.673 -0.964 2.651 +1.62 +1.42", "Ga17 0.000 1.932 2.651 +1.62 +1.42", "Ga18 -1.674 -0.965 2.651 +1.62 +1.42"]}, "primitive_cell_Å": ["3.1839 0.0000 0.0000", "-1.5920 2.7574 0.0000", "0.0000 0.0000 5.1846"], "supercell_matrix": [[3, -1, 1], [-2, -3, 2], [1, -2, -2]], "nearest_image_Å": 12.6}, "run_times": ["r²SCAN relaxation in VASP, with core levels and a triplet's single point (156 atoms): 1,131 s on 16 vCPUs (AMD EPYC).", "r²SCAN relaxation of the perfect cell in VASP, with core levels (156 atoms): 701 s on 16 vCPUs (AMD EPYC).", "r²SCAN single point in VASP, and its Bader charges in critic2, 2 runs (156 atoms): 595 to 605 s each on 16 vCPUs (AMD EPYC).", "r²SCAN single points without a core hole and with each, in VASP, from a semilocal warm-up, 3 runs (156 atoms): 970 to 2,913 s each on 16 vCPUs (AMD EPYC).", "HSE06 single point without a core hole, in VASP, from a semilocal warm-up, 2 runs (156 atoms): 2,476 to 3,015 s each on 16 vCPUs (AMD EPYC).", "HSE06 single point with a core hole, in VASP, from a semilocal warm-up, 4 runs (156 atoms): 1,786 to 3,565 s each on 16 vCPUs (AMD EPYC, Intel Xeon).", "PBEsol single points without a core hole and with each, in VASP, from a semilocal warm-up, 3 runs (156 atoms): 486 to 920 s each on 16 vCPUs (AMD EPYC, Intel Xeon).", "PBEsol single point without a core hole, in VASP, from a semilocal warm-up (156 atoms): 181 s on 16 vCPUs (Intel Xeon)."]}